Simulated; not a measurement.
{"formula": "YCoS3", "space_group": "Pnma", "property": "relaxed structure and formation energy", "method": {"name": "r²SCAN", "program": "dft", "known_error": "On compounds other than oxides and halides in our tests, it missed measured formation enthalpies by 0.06 eV per atom and volumes by 1.6% on average. Its competing phases and elements may have used one too. Put on one zero, their energies agreed within 0.13 meV per atom in nine of ten, but about one magnetic run in fifty ended in another state."}, "notes": ["The hull is built from a list of measured and predicted phases of these elements, in the same method. Most of those were relaxed by a learned potential and then loosely by DFT, which in a few left the potential's cell as it was.", "In our tests the cohesive energies of 22 transition metals missed by 0.4 eV per atom on average, and a compound carries its elements' errors in proportion.", "A label such as S1 counts that element's sites, in the structure's order.", "Our list of phases has no other structure of this formula, so none was compared."], "caution": "Some of these results are doubtful; see the notes after them.", "structure": {"cell": {"a": 7.581, "b": 3.602, "c": 12.431}, "sites": [["Y", "4c", 0.0882, 0.25, 0.1729], ["Co", "4c", 0.3322, 0.25, 0.9535], ["S", "4c", 0.1944, 0.25, 0.7899], ["S", "4c", 0.3412, 0.25, 0.5046], ["S", "4c", 0.5017, 0.25, 0.0996]], "relaxed_in": "r²SCAN", "before_relaxation": {"source": "a guess, made by putting other elements into a known structure and scaling its cell", "space_group": "Pnma", "cell": {"a": 7.52, "b": 3.632, "c": 12.537}, "sites": [["Y", "4c", 0.087, 0.25, 0.1716], ["Co", "4c", 0.3398, 0.25, 0.9474], ["S", "4c", 0.1965, 0.25, 0.7879], ["S", "4c", 0.3359, 0.25, 0.5056], ["S", "4c", 0.4873, 0.25, 0.105]]}}, "values": {"formation_energy_eV_per_atom": -1.394, "energy_above_hull_meV_per_atom": 69, "cohesive_energy_eV_per_atom": 4.94, "band_gap_eV": 0.41, "gap_is_direct": false, "least_direct_gap_eV": 0.6, "density_g_per_cm3": 4.77, "volume_Å3_per_atom": 16.97, "magnetic_order": "none", "dimensions_of_bonding": 3, "is_polar": false, "nearest_neighbours_Å": {"Co–S": 2.23, "Y–S": 2.81}, "neighbours": {"Y": "9 S (8 at 2.81 to 2.90 and 1 at 3.26 Å), 1 Co at 3.30 Å and 2 Y at 3.60 Å", "Co": "6 S (1 at 2.23, 3 at 2.29 and 2 at 2.32 Å) [CoS₆ octahedron, angles 77 to 103°]", "S1": "1 Co at 2.29 Å and 4 Y at 2.84 Å", "S2": "2 Co at 2.32 Å (102° apart) and 3 Y (2 at 2.81 and 1 at 2.89 Å)", "S3": "3 Co (1 at 2.23 and 2 at 2.29 Å) and 2 Y at 2.90 and 3.26 Å"}, "shortest_distances_of_other_pairs_Å": {"Co–Co": 3.32}, "lowest_mixture_of_other_formulas": [{"formula": "Y2S3", "space_group": "Ia-3", "share_of_atoms": 0.5, "formation_energy_eV_per_atom": -2.408, "structure_is_by_analogy": true}, {"formula": "Co3S4", "space_group": "Fd-3m", "share_of_atoms": 0.35, "formation_energy_eV_per_atom": -0.541, "structure_is_from": "the Materials Project"}, {"formula": "CoS2", "space_group": "Pa-3", "share_of_atoms": 0.15, "formation_energy_eV_per_atom": -0.46, "structure_is_from": "the Materials Project"}], "energy_above_that_mixture_meV_per_atom": 69}, "notes_on_the_results": {"notes": ["DFT reaches this structure both by itself and after a learned potential has taken the relaxation's first steps. No distortion of lower symmetry was looked for, except any that an order of spins or orbitals brings, so the crystal may be unstable against one.", "With a gap as narrow as this crystal's, r²SCAN can put the wrong valley lowest, as it does in Ge.", "Through its 9 S, Y shares faces with 4 Y and 1 Co, edges with 2 Y and 4 Co, and corners with 4 Y and 5 Co. Through its 6 S, Co shares a face with 1 Y, edges with 4 Y and 4 Co, and corners with 5 Y.", "The formation energy is relative to hcp Y (ferromagnetic in r²SCAN, unlike the real metal; the moments lower that metal by about 40 meV per Y atom), ferromagnetic fcc Co (lower in r²SCAN than its usual form) and orthorhombic S₈.", "The Y₂S₃ in the mixture lies 9 meV per atom below a measured form, which is in space group P2_1/m (COD 4030479).", "No lower state came from starting with parallel or opposed spins.", "The band gap is indirect, from Γ to a point near k = (0, 0.3, 0.4). The least direct gap lies at a point near k = (0, 0, 0.17). Here k is in the reciprocal axes of the conventional cell.", "In r²SCAN, a gap as narrow as this crystal's is often half the real one, or less."]}, "run_times": {"relaxation_and_ground_state": ["The learned potential PET-OMat, first guess at the structure, which DFT may not use (20 atoms): 10 s on 4 vCPUs (AMD EPYC).", "r²SCAN single point, 6 runs (20 atoms): from 12 s (36 k-points, light settings) to 31 s (30 k-points, spin-polarised) on 4 vCPUs (AMD EPYC), summing to 2.5 min.", "r²SCAN single point, 7 runs: from 10 s (20 atoms, 84 k-points, spin-polarised, light settings) to 50 s (40 atoms, 48 k-points, spin-polarised, light settings) on 16 vCPUs (AMD EPYC), summing to 2.7 min.", "r²SCAN relaxation, 2 runs (20 atoms): 10 s (30 k-points, 5 steps) and 13 s (60 k-points, 6 steps) on 16 vCPUs (AMD EPYC).", "r²SCAN single point with band energies, 2 runs (20 atoms, 72 k-points): 8 s (bands at 17 k-points) and 20 s (bands at 103 k-points) on 16 vCPUs (AMD EPYC).", "r²SCAN single point with band energies (20 atoms, 72 k-points, bands at 14 k-points): 22 s on 4 vCPUs (AMD EPYC).", "Together these used 69 vCPU-minutes."]}}